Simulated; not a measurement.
{"formula": "FeCo3", "space_group": "I4/mmm", "property": "magnetic moments under pressure", "method": {"name": "r²SCAN, from cells of slightly less and more volume with the shape and atoms relaxed, at 0 K", "program": "dft", "known_error": "In our tests of r²SCAN on three strongly magnetic metals, the net moment's fall with pressure was within 12% of the measured one in two of them, but three times too small in YFe₂, and in 29 crystals whose d ln m/d ln V was 1 or more, another meta-GGA found no magnetic order in half, and typically differed by a factor of two in the rest."}, "notes": ["The remaining notes are on the crystal's structure and ground state.", "r²SCAN puts the magnetic metals Cr, Fe and Co too low in energy beside many of their compounds, so one that has been made can seem unstable, most of all where that element is among its competing phases.", "r²SCAN can give a metal moments that are too large, or that the real one lacks, and can choose the wrong order."], "structure": {"cell": {"a": 3.529, "c": 14.196}, "sites": [["Fe", "4e", 0, 0, 0.1234], ["Co", "4c", 0, 0.5, 0], ["Co", "4d", 0, 0.5, 0.25], ["Co", "4e", 0, 0, 0.3734]], "relaxed_in": "r²SCAN", "starting_structure": "a calculated one from the Alexandria database"}, "values": {"log_moment_slope_with_log_volume": 0.54, "hydrostatic_bulk_modulus_GPa": 198}, "ground_state": {"method": "r²SCAN", "program": "dft", "energy_above_hull_meV_per_atom": 101, "magnetic_order": "ferromagnetic"}, "notes_on_the_results": {"notes": ["With 2% less and more volume (steps of 0.02 in ln V), and the shape and atoms relaxed, in the same magnetic order, the pressure changes by +4.19 and −3.74 GPa, which is a bulk modulus of 198 GPa. Each 1% of volume changes a by 0.29% and c by 0.42%.", "The integral of the spin density's size, which is 2.30 μB per atom, changes by −1.06% when squeezed and by +1.09% when stretched, so d ln m/d ln V is 0.54. The net moment changes by −0.077 and +0.082 μB per formula unit."]}, "run_times": {"this_property": ["r²SCAN relaxation in a fixed cell, 7 runs (8 atoms, 1,125 k-points, spin-polarised): from 13 s (1 step) to 29 s (3 steps) on 16 vCPUs (AMD EPYC), summing to 2.3 min."]}}